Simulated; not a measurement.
{"formula": "RbCdRuBr6", "space_group": "C2", "property": "Bader charges", "method": {"name": "r²SCAN+rVV10, with Bader's analysis of the density", "program": "our DFT code", "known_error": "In our tests on over 100 crystals, our DFT code's and VASP's mean charges of an element differed by 0.01 e in the median, and by about 0.3 e at most, in perchlorates, where our DFT code's match a calculation with all the electrons."}, "notes": ["A Bader charge is not an oxidation state: in a salt it's usually smaller, and in an alloy it also counts how the atoms share the space.", "Our own script averages the atoms' charges, and gives any maximum of the density on a bond between two like atoms of a non-metal or metalloid to those atoms.", "The remaining notes are on the crystal's structure and ground state.", "Without a U, the gap in r²SCAN+rVV10 of a compound with moments on an open d shell can be several times too narrow.", "r²SCAN+rVV10 can choose the wrong magnetic order, or give one to a crystal that really has none."], "caution": "The crystal's structure or ground state is in some doubt; see the notes after the results.", "values": {"mean_charges_e": {"Rb": 0.86, "Cd": 1.07, "Ru": 0.97, "Br": -0.48}, "mean_basin_volumes_Å3": {"Rb": 28.8, "Cd": 17.5, "Ru": 14.8, "Br": 36.6}}, "structure": {"cell": {"a": 15.837, "b": 11.573, "c": 7.03, "beta": 113.97}, "sites": [["Rb", "2a", 0, 0, 0], ["Rb", "2b", 0, 0.4253, 0.5], ["Cd", "4c", 0.2434, 0.7881, 0.6983], ["Ru", "4c", 0.2462, 0.1281, 0.7838], ["Br", "4c", 0.1391, 0.253, 0.8816], ["Br", "4c", 0.1399, 0.152, 0.4076], ["Br", "4c", 0.1492, 0.9594, 0.7942], ["Br", "4c", 0.1499, 0.4867, 0.2854], ["Br", "4c", 0.1499, 0.626, 0.8312], ["Br", "4c", 0.158, 0.7898, 0.27]], "relaxed_in": "r²SCAN+rVV10", "starting_structure": "a calculated one from the Alexandria database"}, "ground_state": {"method": "r²SCAN+rVV10", "program": "our DFT code", "energy_above_hull_meV_per_atom": 60, "magnetic_order": "ferromagnetic", "kind_of_order_is_decided_in_this_method": false}, "notes_on_the_results": {"notes": ["The basins leave out 5% of the cell, where the density is under 0.001 electrons per bohr³.", "The remaining notes are on the crystal's structure and ground state.", "The crystal's relaxation began in space group P312 with 9 atoms in the primitive cell, and didn't keep that symmetry.", "The ground state leaves out spin–orbit coupling, which is strong on Ru, and can change or remove the moments, and with them the order and any gap."]}, "run_times": {"this_property": ["Our DFT code, r²SCAN+rVV10 single point with Bader charges (36 atoms, 48 k-points, spin-polarised): 12 min on 16 vCPUs (Intel Xeon)."]}}